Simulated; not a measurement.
{"conductor": "Al (fcc)", "boundary": "Σ5 (001) twist boundary", "disorientation_deg": 36.9, "guest": "Ti", "series": ["The resistance that guests add to the Σ5 (001) twist boundary of Al (fcc)", "The resistance that Ti adds to conductors' grain boundaries"], "method": "Landauer transmission at zero bias between two semi-infinite perfect crystals, from plane-wave PAW DFT in our DFT code, in r²SCAN, PBEsol and LAK (the meta-GGA of Lebeda, Aschebrock and Kümmel), all on one structure. The junction's potential comes from a slab of 140 atoms, with about 15 Å or more of each crystal, k-points that span 38 Å or more, a Gaussian smearing of 0.1 eV and no search for lower electronic states. Each crystal's potential comes from a bulk run of its own. The plane waves fade out smoothly around 360 eV in r²SCAN, 330 eV in PBEsol and 570 eV in LAK. The conductance per area, G, is averaged over the electrons' energies at 300 K, with the atoms at rest, and is summed over 914 inequivalent k-points in r²SCAN, which the program refined. With G₁ and G₂ the perfect crystals' ballistic conductances, the specific resistance is 1/G − (1/G₁ + 1/G₂)/2, a formula that takes the arriving electrons' directions to be randomised. 1 fΩ m² is 10⁻¹⁵ Ω m². Those sizes and methods are of the cell with 2.51 guests per nm². The clean boundary has the same cutoffs, in its own repeat.", "structure_found_by": "The clean boundary is flat, ordered and at 0 K. 1,815 trials on interatomic potentials, ranked by the learned potential PET-MAD, proposed its forms. r²SCAN relaxed the best in a periodic bicrystal, whose boundaries are about 15 Å apart, and this is the lowest that ended soundly, or the simplest that ties with it. It was then set between two perfect crystals at r²SCAN's lattice, which were held at the offset of that bicrystal's grains, and r²SCAN relaxed the 24 Å between them again, in a slab with about 7 Å or more of each. At 1.25 guests per nm², a learned potential proposed the guest's sites, r²SCAN relaxed 10 of them, and the lowest sound one was taken. Each denser cell starts from that site in a smaller repeat, with no new search, so it needn't be the lowest form at its coverage, and whether it would form wasn't calculated. Every cell was relaxed as a bicrystal with guests at one of its two boundaries, whose grains could part and slide, and then between perfect crystals as the clean one was. The guests are an ordered array, and not a random one. The dilute guest had no moment over 0.1 μB, so no cell has spin.", "tests": "On 15 ordered grain boundaries in 11 conductors, 25 Å of each crystal in the slab changed the resistance by at most 0.5%. Relaxing a region about 10 Å thicker around each of those boundaries changed its resistance by at most 2%. As a second code, SIESTA with TBtrans repeated 200 of our smaller ordered boundaries in PBEsol, on the same structures and by the same formula. Of those, 95 had a guest, and 183 were drawn at random. It gave no result on 2 more. Our DFT code's whole resistance differed from SIESTA's by a median 1.3%, and by at most 20%. In seven null tests, in which the guest was the host's own atom in a shaken supercell, the resistance came within 1.5% of the clean boundary's, and our margin for a real change is twice that. Without the refined run, what the guests add in the main method moved by a median 0.2% of the clean boundary's resistance, and by at most 3%, in 51 cells of 19 cases. A null test at copper's coherent twin was then 3.6% off, so without that run the margin is 7% at a boundary that reflects under a tenth.", "lab_check": "We found no usable measurement of what a known amount of an impurity adds to a boundary's resistance. On elemental metals' clean boundaries this method missed its lab check, as in earlier studies, since real polycrystals resisted up to several times as much.", "the_dilute_site": {"about": "In r²SCAN, PBEsol and RPBE, on r²SCAN's structures, scaled to each method's lattice, at a fixed length and at 0 K. A negative energy favours the boundary over the guest's lowest site in the bulk. In 20 tests, twice the area moved such an energy by about 0.04 eV on average (3 to 6% of the mean size), and by 0.2 eV at most. The lab check above isn't of these energies.", "sort": "in place of Al", "distance_from_the_boundary's_plane_A": 3.13}, "by_coverage": [{"guests_per_nm2": 1.25, "guests'_spacing_along_their_rows_and_between_those_A": [8.9, 9.0], "doubts": ["Some of these results are doubtful; see the notes after them."], "results": {"r²SCAN": {"specific_resistance_fOhm_m2": 0.411, "conductance_per_fOhm_m2": 0.9141, "perfect_crystal's_ballistic_conductance_per_fOhm_m2": 1.46, "percent_of_channels_reflected": 37.6, "percent_that_must_reflect_for_want_of_a_channel_at_the_same_wavevector_of_this_cell": 5.0, "program's_estimate_of_the_k_sum's_error_in_the_conductance_percent": 0.7}, "PBEsol": {"specific_resistance_fOhm_m2": 0.354, "conductance_per_fOhm_m2": 0.9972, "perfect_crystal's_ballistic_conductance_per_fOhm_m2": 1.54, "percent_of_channels_reflected": 35.3, "percent_that_must_reflect_for_want_of_a_channel_at_the_same_wavevector_of_this_cell": 5.0, "program's_estimate_of_the_k_sum's_error_in_the_conductance_percent": 0.7}, "LAK": {"specific_resistance_fOhm_m2": 0.431, "conductance_per_fOhm_m2": 0.8875, "perfect_crystal's_ballistic_conductance_per_fOhm_m2": 1.44, "percent_of_channels_reflected": 38.3, "percent_that_must_reflect_for_want_of_a_channel_at_the_same_wavevector_of_this_cell": 5.0, "program's_estimate_of_the_k_sum's_error_in_the_conductance_percent": 0.7}}, "clean_boundary's_specific_resistance_fOhm_m2": {"r²SCAN": 0.282, "PBEsol": 0.222, "LAK": 0.302}, "added_resistance_fOhm_m2": {"r²SCAN": 0.13, "PBEsol": 0.131, "LAK": 0.129}, "added_as_percent_of_the_clean": {"r²SCAN": 46, "PBEsol": 59, "LAK": 43}, "agreement": "All 3 methods with a value have it raise the resistance, by 43% to 59%.", "in_r²SCAN": {"guest's_neighbours_within_1.25_times_its_shortest_bonds_A": {"Al": [2.75, 2.77, 2.77, 2.77, 2.79, 2.79, 2.79, 2.8, 2.8, 2.81, 2.81, 2.95]}, "widening_over_the_clean_boundary_A": -0.01, "grains'_slide_from_the_start_A": 0.48, "largest_change_in_a_distance_under_3.5_A_from_the_start_A": 0.31, "guest's_Bader_charge_e": "left out, as the program doubted its basins"}, "notes_on_the_results": {"doubts": ["From its start at the searched site the grains slid by 0.5 Å, and neighbours' distances changed by up to 0.3 Å. So the boundary has changed its form, and the added resistance includes that.", "In r²SCAN and PBEsol and LAK this cell or the clean one lacks the second, refined self-consistent run, so their difference is less sure.", "In the transmission's longer slab r²SCAN leaves a force of 0.16 eV/Å on a relaxed atom."]}}, {"guests_per_nm2": 2.51, "guests'_spacing_along_their_rows_and_between_those_A": [6.3, 6.3], "doubts": ["Some of these results are doubtful; see the notes after them."], "results": {"r²SCAN": {"specific_resistance_fOhm_m2": 0.577, "conductance_per_fOhm_m2": 0.7932, "perfect_crystal's_ballistic_conductance_per_fOhm_m2": 1.46, "percent_of_channels_reflected": 45.8, "percent_that_must_reflect_for_want_of_a_channel_at_the_same_wavevector_of_this_cell": 6.0, "program's_estimate_of_the_k_sum's_error_in_the_conductance_percent": 0.7}, "PBEsol": {"specific_resistance_fOhm_m2": 0.525, "conductance_per_fOhm_m2": 0.8513, "perfect_crystal's_ballistic_conductance_per_fOhm_m2": 1.54, "percent_of_channels_reflected": 44.7, "percent_that_must_reflect_for_want_of_a_channel_at_the_same_wavevector_of_this_cell": 5.0, "program's_estimate_of_the_k_sum's_error_in_the_conductance_percent": 0.7}, "LAK": {"specific_resistance_fOhm_m2": 0.594, "conductance_per_fOhm_m2": 0.7754, "perfect_crystal's_ballistic_conductance_per_fOhm_m2": 1.44, "percent_of_channels_reflected": 46.0, "percent_that_must_reflect_for_want_of_a_channel_at_the_same_wavevector_of_this_cell": 6.0, "program's_estimate_of_the_k_sum's_error_in_the_conductance_percent": 0.7}}, "clean_boundary's_specific_resistance_fOhm_m2": {"r²SCAN": 0.282, "PBEsol": 0.222, "LAK": 0.302}, "added_resistance_fOhm_m2": {"r²SCAN": 0.296, "PBEsol": 0.303, "LAK": 0.291}, "added_as_percent_of_the_clean": {"r²SCAN": 105, "PBEsol": 136, "LAK": 96}, "agreement": "All 3 methods with a value have it raise the resistance, by 96% to 136%.", "in_r²SCAN": {"guest's_neighbours_within_1.25_times_its_shortest_bonds_A": {"Al": [2.76, 2.77, 2.77, 2.78, 2.79, 2.79, 2.79, 2.79, 2.8, 2.81, 2.82, 2.94]}, "widening_over_the_clean_boundary_A": -0.01, "grains'_slide_from_the_start_A": 0.28, "largest_change_in_a_distance_under_3.5_A_from_the_start_A": 0.26, "guest's_Bader_charge_e": "left out, as the program doubted its basins"}, "notes_on_the_results": {"doubts": ["In r²SCAN and PBEsol and LAK this cell or the clean one lacks the second, refined self-consistent run, so their difference is less sure.", "In the transmission's longer slab r²SCAN leaves a force of 0.19 eV/Å on a relaxed atom."]}}], "the_boundary": {"about": "In r²SCAN, for the clean boundary in the periodic bicrystal. A bond joins atoms within 3.41 Å. An atom is disturbed if its neighbours lie, as a root mean square, over a tenth of the shortest bond from their places in either grain.", "lattice_constants_A": [3.995, 3.995, 3.995], "energy_J_m2": 0.483, "excess_volume_A3_per_A2": 0.28, "repeat's_area_A2": 39.9, "the_boundary's_plane_is": "no mirror or glide plane", "disturbed_atoms_per_nm2": 25.1, "net_bonds_missing_per_nm2": 20.1, "shortest_distances_A": {"bicrystal": {"Al–Al": 2.61}, "bulk": {"Al–Al": 2.82}}}, "structure_at_2.51_guests_per_nm2": {"guest's_place_among_the_atoms_between_counted_from_0": 21, "repeat_in_the_plane_A": [[6.3161, 0.0, 0.0], [0.0, 6.3161, 0.0]], "lower_crystal": {"fills_the_heights_below_A": 3.183, "vectors_A": [[-1.2632, 2.5264, 0.0], [-2.5264, -1.2632, 0.0], [1.8948, -0.6316, 1.9973]], "atoms_A": [["Al", 5.313, 3.252, 8.177]]}, "atoms_between_A": [["Al", 1.514, 4.503, 4.179], ["Al", 5.307, 3.236, 4.177], ["Al", 2.783, 1.97, 4.178], ["Al", 0.258, 0.713, 4.179], ["Al", 4.041, 5.76, 4.178], ["Al", 3.4, 3.851, 6.175], ["Al", 0.885, 2.592, 6.174], ["Al", 4.67, 1.32, 6.174], ["Al", 2.143, 0.063, 6.181], ["Al", 5.931, 5.122, 6.176], ["Al", 5.298, 3.206, 8.145], ["Al", 0.25, 0.692, 8.184], ["Al", 2.784, 1.937, 8.186], ["Al", 4.021, 5.717, 8.189], ["Al", 1.491, 4.475, 8.19], ["Al", 5.891, 5.076, 10.19], ["Al", 0.865, 2.565, 10.197], ["Al", 4.678, 1.296, 10.194], ["Al", 3.402, 3.797, 10.2], ["Al", 2.127, 0.036, 10.219], ["Al", 1.451, 4.449, 12.129], ["Ti", 5.285, 3.166, 12.163], ["Al", 0.221, 0.698, 12.204], ["Al", 4.016, 5.679, 12.202], ["Al", 2.828, 1.891, 12.211], ["Al", 2.092, -0.008, 14.093], ["Al", 5.916, 5.026, 14.098], ["Al", 0.892, 2.591, 14.099], ["Al", 3.381, 3.798, 14.102], ["Al", 4.704, 1.295, 14.357], ["Al", 1.492, 4.402, 16.226], ["Al", 0.211, 1.839, 16.538], ["Al", 5.235, 5.674, 16.535], ["Al", 2.778, 0.634, 16.536], ["Al", 4.044, 3.109, 16.557], ["Al", 0.851, 6.241, 18.448], ["Al", 2.104, 2.498, 18.459], ["Al", 3.346, 5.0, 18.463], ["Al", 5.923, 3.75, 18.469], ["Al", 4.639, 1.218, 18.539], ["Al", 5.257, 5.612, 20.48], ["Al", 2.729, 0.575, 20.482], ["Al", 1.475, 4.359, 20.481], ["Al", 0.223, 1.822, 20.482], ["Al", 4.007, 3.103, 20.489], ["Al", 4.623, 1.18, 22.483], ["Al", 0.832, 6.235, 22.486], ["Al", 2.101, 2.445, 22.485], ["Al", 3.36, 4.978, 22.489], ["Al", 5.888, 3.703, 22.488], ["Al", 0.2, 1.798, 24.49], ["Al", 5.251, 5.589, 24.488], ["Al", 3.989, 3.062, 24.489], ["Al", 2.724, 0.537, 24.49], ["Al", 1.463, 4.328, 24.492], ["Al", 2.087, 2.414, 26.491], ["Al", 0.826, 6.205, 26.495], ["Al", 5.877, 3.68, 26.492], ["Al", 4.615, 1.15, 26.492], ["Al", 3.349, 4.942, 26.494]], "upper_crystal": {"fills_the_heights_above_A": 27.494, "vectors_A": [[-2.5264, 1.2632, 0.0], [-1.2632, -2.5264, 0.0], [1.8948, 0.6316, 1.9973]], "atoms_A": [["Al", 4.608, 1.136, 22.501]]}}, "run_times": ["r²SCAN relaxation between two leads, in our DFT code (100 atoms): 14 s on one H200.", "r²SCAN relaxation of a bicrystal and its third vector, in our DFT code (150 atoms): 16 s on one H100.", "r²SCAN relaxation of a bicrystal and its third vector, in our DFT code (150 atoms): 32 s on 32 vCPUs (AMD EPYC).", "r²SCAN relaxation between two leads, in our DFT code, 2 runs (100 to 200 atoms): 13 to 17 s each on one H100.", "r²SCAN transmission in our DFT code, 2 runs (140 to 280 atoms): 1,058 to 5,107 s each on 32 vCPUs (Intel Xeon).", "PBEsol transmission in our DFT code, 2 runs (140 to 280 atoms): 98 to 208 s each on one H100.", "LAK transmission in our DFT code (280 atoms): 380 s on one H100.", "r²SCAN transmission in our DFT code (140 atoms): 90 s on one H100.", "LAK transmission in our DFT code, 2 runs (140 atoms): 1,928 to 5,054 s each on 32 vCPUs (Intel Xeon).", "r²SCAN relaxation of a bicrystal and its third vector, in our DFT code, 2 runs (75 atoms): 42 to 78 s each on 16 vCPUs (AMD EPYC 9755).", "PBEsol transmission in our DFT code (140 atoms): 690 s on 32 vCPUs (AMD EPYC)."]}